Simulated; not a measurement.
{"formula": "LaMg3P3", "space_group": "R-3", "property": "spin–orbit splittings at the band edges", "method": {"name": "r²SCAN with spin–orbit coupling", "program": "dft", "known_error": "In our tests on 11 semiconductors with no atom heavier than tellurium, r²SCAN's split-off energies were typically 5% under the measured ones (in Carrier and Wei, arXiv:cond-mat/0403409), while its gaps are usually too narrow, and its spin splittings have had only one test against measurement (Sakano et al., arXiv:1205.3005)."}, "notes": ["The bands, and so the gap, were made self-consistent with spin–orbit coupling, with no atom moved.", "The crystal has an inversion, which with time reversal keeps every level twofold, so no band's spins are split.", "Coordinates of k are in the reciprocal axes of the conventional cell.", "The remaining notes are on the crystal's structure and ground state.", "The gap in r²SCAN is typically 20 to 30% too narrow, by our tests."], "caution": "The crystal's structure or ground state is in some doubt; see the notes after the results.", "structure": {"cell": {"a": 7.425, "c": 21.057}, "sites": [["La", "6c", 0, 0, 0.167], ["Mg", "18f", 0.008, 0.3148, 0.621], ["P", "18f", 0.0047, 0.3548, 0.413]], "relaxed_in": "r²SCAN", "starting_structure": "a calculated one from the Alexandria database"}, "values": {"r²SCAN_gap_without_the_coupling_eV": 1.56, "r²SCAN_gap_with_the_coupling_eV": 1.56, "valence_top_at": "Γ", "conduction_bottom_at": "near k = (0, 0.5, 0.56)", "valence_spin_splitting_meV": 0, "valence_spin_splitting_coefficient_α_eV_Å": 0, "conduction_spin_splitting_meV": 0, "conduction_spin_splitting_coefficient_α_eV_Å": 0}, "ground_state": {"method": "r²SCAN", "program": "dft", "energy_above_hull_meV_per_atom": 38, "magnetic_order": "none"}, "notes_on_the_results": {"notes": ["Without the coupling, the valence edge at Γ has three levels within 206 meV. With it, the second pair of levels there lies 191 meV lower than the first, and the third 236 meV lower. The closest fit to one threefold level has a split-off energy of 62 meV. That doesn't count as a value, since unrelated levels can fit an energy so far under their spread by chance.", "Without the coupling, the conduction edge isn't a threefold level that lies clear of the other bands, so it gets no split-off energy.", "The remaining notes are on the crystal's structure and ground state.", "Another structure of this formula, one built by analogy with a form of LaZn₃P₃, in space group P6_3/mmc, lies 19 meV per atom below the crystal."]}, "run_times": {"this_property": ["r²SCAN+SOC single point with band energies (14 atoms, 3×3×3 k-mesh, with a search for the band edges over many further k-points): 7 s on 16 vCPUs (AMD EPYC)."]}}